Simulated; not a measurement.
{"formula": "ZrMn2Pd8", "space_group": "C2/m", "property": "relaxed structure and formation energy", "method": {"name": "r²SCAN", "program": "dft", "known_error": "On magnetic metals in our tests, it missed measured formation enthalpies by 0.08 eV per atom and volumes by 2% on average. Its competing phases and elements may have used any of our builds. Put on one zero, their energies agreed within 0.13 meV per atom in nine of ten, but about one magnetic run in fifty ended in another state."}, "notes": ["A learned potential took the relaxation's first steps, and DFT finished it. No distortion of lower symmetry was looked for, except any that an order of spins or orbitals brings, so the crystal may be unstable against one.", "The hull is built from a list of measured and predicted phases of these elements, in the same method. Most of those were relaxed by a learned potential and then loosely by DFT, which in a few left the potential's cell as it was.", "In our tests the cohesive energies of 22 transition metals missed by 0.4 eV per atom on average, and a compound carries its elements' errors in proportion.", "The states at the Fermi level are averaged over about 0.1 eV.", "A label such as Pd1 counts that element's sites, in the structure's order.", "The formation energy is relative to ω-Zr (lower in r²SCAN than its usual form), antiferromagnetic δ-Mn (lower in r²SCAN than its usual form) and fcc Pd (ferromagnetic in r²SCAN, unlike the real metal; the moments lower that metal by about 10 meV per Pd atom).", "Our list of phases has no other structure of this formula, so none was compared.", "r²SCAN can give a metal moments that are too large, or that the real one lacks, and can choose the wrong order."], "structure": {"cell": {"a": 14.104, "b": 4.007, "c": 6.236, "beta": 106.41}, "sites": [["Zr", "2a", 0, 0, 0], ["Mn", "4i", 0.2752, 0, 0.3533], ["Pd", "4i", 0.0958, 0, 0.4576], ["Pd", "4i", 0.1818, 0, 0.9177], ["Pd", "4i", 0.3594, 0, 0.8087], ["Pd", "4i", 0.4551, 0, 0.275]], "relaxed_in": "r²SCAN", "before_relaxation": {"source": "a calculated one from the Alexandria database", "space_group": "C2/m", "cell": {"a": 14.155, "b": 4.035, "c": 6.314, "beta": 106.73}, "sites": [["Zr", "2a", 0, 0, 0], ["Mn", "4i", 0.2756, 0, 0.3493], ["Pd", "4i", 0.0983, 0, 0.4594], ["Pd", "4i", 0.1815, 0, 0.917], ["Pd", "4i", 0.3577, 0, 0.8049], ["Pd", "4i", 0.4557, 0, 0.2742]]}}, "values": {"formation_energy_eV_per_atom": -0.528, "energy_above_hull_meV_per_atom": 47, "cohesive_energy_eV_per_atom": 4.61, "band_gap_eV": 0.0, "states_at_fermi_level_per_eV_per_atom": 0.42, "unenhanced_sommerfeld_coefficient_mJ_per_K2_per_mol_of_atoms": 1.0, "density_g_per_cm3": 10.34, "volume_Å3_per_atom": 15.37, "magnetic_order": "antiferromagnetic", "kind_of_order_is_decided_in_this_method": true, "net_moment_μB_per_formula_unit": 0.0, "dimensions_of_bonding": 3, "is_polar": false, "nearest_neighbours_Å": {"Mn–Pd": 2.66, "Zr–Pd": 2.75}, "neighbours": {"Zr": "12 Pd at 2.75 to 2.83 Å [cuboctahedron]", "Mn": "10 Pd at 2.66 to 2.80 Å and 2 Mn at 2.93 Å [cuboctahedron]", "Pd1": "3 Mn (2 at 2.74 and 1 at 2.78 Å), 8 Pd at 2.78 to 2.90 Å and 1 Zr at 2.79 Å [cuboctahedron]", "Pd2": "3 Mn (1 at 2.66 and 2 at 2.80 Å), 1 Zr at 2.75 Å and 8 Pd at 2.77 to 2.81 Å [cuboctahedron]", "Pd3": "3 Mn at 2.75 Å, 7 Pd at 2.77 to 2.84 Å and 2 Zr at 2.83 Å [cuboctahedron]", "Pd4": "1 Mn at 2.72 Å, 9 Pd at 2.73 to 2.84 Å and 2 Zr at 2.82 Å [cuboctahedron]"}, "shortest_distances_of_other_pairs_Å": {"Zr–Mn": 3.88}, "lowest_mixture_of_other_formulas": [{"formula": "MnPd2", "space_group": "Pnma", "share_of_atoms": 0.455, "formation_energy_eV_per_atom": -0.454, "structure_is_from": "the Materials Project"}, {"formula": "Zr2MnPd9", "space_group": "P4/mmm", "share_of_atoms": 0.364, "formation_energy_eV_per_atom": -0.705, "structure_is_from": "Alexandria"}, {"formula": "ZrPd5", "space_group": "Cmmm", "share_of_atoms": 0.182, "formation_energy_eV_per_atom": -0.617, "structure_is_by_analogy": true}], "energy_above_that_mixture_meV_per_atom": 47}, "run_times": {"relaxation_and_ground_state": ["The learned potential PET-OMat, first guess at the structure, which DFT may not use (11 atoms): 12 s on 4 vCPUs (AMD EPYC).", "r²SCAN single point (11 atoms, 72 k-points, spin-polarised): 40 s on 4 vCPUs (Intel Xeon).", "r²SCAN single point, 19 runs (spin-polarised): from 11 s (11 atoms, 360 k-points, light settings) to 85 s (22 atoms, 168 k-points, light settings) on 16 vCPUs, summing to 12 min.", "r²SCAN relaxation, 3 runs (spin-polarised, 5 steps): from 19 s (11 atoms, 243 k-points) to 52 s (22 atoms, 108 k-points) on 16 vCPUs, summing to 1.7 min.", "r²SCAN single point with band energies (22 atoms, 288 k-points, bands at 232 k-points, spin-polarised): 2.4 min on 16 vCPUs (AMD EPYC).", "Together these used 4.3 vCPU-hours."]}}